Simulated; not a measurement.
{"formula": "In4As3P", "space_group": "P-43m", "property": "piezoelectric response", "method": {"name": "r²SCAN+rVV10, from the Berry phases and stresses of strained cells, the Born charges and the vibrations at Γ, at 0 K, with the response to a field in r²SCAN", "program": "dft", "known_error": "In our tests of r²SCAN on three crystals like wurtzite, d₃₃ was 2 to 20% from the measured one, and a soft crystal's coefficients, or those whose electrons' and atoms' parts largely cancel, can be much further off."}, "notes": ["The coefficients are the independent ones of one domain, in Voigt's notation, with x along a and y in the plane of a and b. e is for a held strain, and d for a free crystal."], "caution": "Some of these results are doubtful; see the notes after them.", "values": {"largest_longitudinal_e_C_per_m2": 0.07, "largest_longitudinal_d_pC_per_N": 0.8, "largest_shear_d_pC_per_N": 1.4, "size_of_hydrostatic_d_pC_per_N": 0.0, "largest_longitudinal_g_mV_m_per_N": 6.2, "largest_thickness_coupling_k2_percent": 0.0, "largest_shear_thickness_coupling_k2_percent": 0.1, "largest_clamped_film_e31f_C_per_m2": 0.06, "largest_harvesting_figure_GPa": 0.0, "e_C_per_m2": {"e14": 0.06}, "d_pC_per_N": {"d14": 1.4}, "elastic_constants_GPa": {"C11": 88.4, "C12": 50.1, "C44": 40.1}}, "structure": {"cell": {"a": 6.032}, "sites": [["In", "4e", 0.246, 0.246, 0.246], ["As", "3c", 0, 0.5, 0.5], ["P", "1a", 0, 0, 0]], "relaxed_in": "r²SCAN+rVV10", "starting_structure": "an ordered model of a disordered alloy, made by putting other elements into a structure from the Materials Project or the Crystallography Open Database and relaxing it with the learned potential PET-OMat"}, "ground_state": {"method": "r²SCAN+rVV10", "program": "dft", "energy_above_hull_meV_per_atom": 3, "magnetic_order": "none"}, "notes_on_the_results": {"notes": ["The longitudinal e is largest in size along [111], at +0.07 C/m². Of that, +0.95 comes from the electrons with the atoms held, and −0.88 from the atoms' shifts, to which the vibration at 216 cm⁻¹ (63% As and 37% In, by kinetic energy) gives −0.64.", "A plate's most nearly longitudinal thickness vibration has a coupling k² of under 0.1%, however the plate is cut. A shear thickness vibration's k² is up to 0.1%, with the normal along [110]. Its motion is along (x, y, z) = (0.00, 0.00, 1.00), with an e of 0.06 C/m² in size and a stiffness at zero field of 40.1 GPa. The static permittivity along that normal is 15.0.", "In a film that its substrate holds in the plane, the transverse coefficient e₃₁,f, which is the charge on its faces for a stretch in the plane, is up to 0.06 C/m² in size, with the film's normal along [001]. With that normal, e₃₁,f is −0.06 C/m² for a stretch along (x, y, z) = (0.71, −0.71, 0.00), against +0.06 for one across that. Of the −0.06, −0.83 comes from the electrons with the atoms held, and +0.77 from the atoms' shifts, to which the vibration at 216 cm⁻¹ (63% As and 37% In, by kinetic energy) gives +0.55. The harvesting figure e₃₁,f²/ε is under 0.1 GPa.", "In size, the largest longitudinal d is 0.8 pC/N, along [111]. The largest voltage coefficient g of a plate with electrodes on its faces, which is d over the free crystal's permittivity, both along its normal, is 6.2 mV m/N, along [111]. The largest shear coefficient of any cut is 1.4 pC/N in size, with the field along [001], and the shear in the plane normal to the field. The crystal isn't polar, so an equal pressure on all sides gives no polarisation.", "No total e here reaches 0.1 C/m², and two programs' values can differ by 0.02 C/m², so e and the figures that follow from it are rough.", "The remaining notes are on the crystal's structure and ground state.", "In r²SCAN+rVV10, a gap as narrow as this crystal's is often half the real one, or less."]}, "run_times": {"this_property": ["r²SCAN+rVV10 finite-difference Γ-point phonons with their ground state (8 atoms, 256 k-points): 45 s on 16 vCPUs (AMD EPYC).", "r²SCAN DFPT permittivity and Born charges with their ground state (8 atoms, 256 k-points, 256-point k-mesh for the density and further k-points of its own for the field's response): 25 s on 16 vCPUs (AMD EPYC).", "r²SCAN+rVV10 single point with Berry-phase polarisation (8 atoms, 8×8×8 k-mesh): 58 s on 4 vCPUs (AMD EPYC).", "r²SCAN+rVV10 single point with Berry-phase polarisation, 2 runs (8 atoms, 8×8×8 k-mesh): 37 to 48 s each on 16 vCPUs (AMD EPYC).", "Together these used 45 vCPU-minutes."]}}